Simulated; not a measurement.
{"formula": "HfMnSi", "space_group": "Pnma", "property": "electric field gradients and quadrupole couplings", "method": {"name": "r²SCAN", "program": "dft", "known_error": "In our tests on 74 crystals, none a known magnet or with a U, 83 quadrupole couplings lay typically 10% from the measured ones, but small ones can be far off, and in four salts with nearly degenerate d orbitals Fe's Mössbauer splittings were mostly 1.6 to 3 times too large."}, "notes": ["The gradients are for atoms at rest. Vzz is the tensor's principal value of largest size. A coupling is the size of eQVzz/h, for the isotope's tabulated quadrupole moment Q (Stone, IAEA, INDC(NDS)-0833, 2021).", "Spin–orbit coupling is left out, which can move the gradients at and beside Hf. In our tests it moved some heavy elements' by next to nothing, and Bi's in Bi₂Se₃ by over half.", "The gradients are those of the magnetic state, whose order, uneven filling of the orbitals or slight distortion can give a site a gradient or an asymmetry that the structure's symmetry forbids. Where it makes a site's atoms differ, the largest is given. An NQR line leaves out the hyperfine field of that order, which would split it.", "The remaining notes are on the crystal's structure and ground state.", "r²SCAN can give a metal moments that are too large, or that the real one lacks, and can choose the wrong order.", "r²SCAN's large moments on Mn made several metals' volumes over 5% too large in our tests."], "caution": "Some of these results are doubtful; see the notes after them.", "values": {"sites": {"Hf": {"Vzz_1e21_V_per_m2": 6.5, "asymmetry": 0.16, "isotope": "177Hf", "quadrupole_coupling_size_MHz": 530, "highest_NQR_line_MHz": 113}, "Mn": {"Vzz_1e21_V_per_m2": 1.54, "asymmetry": 0.97, "Vzz_axis": "along a", "isotope": "55Mn", "quadrupole_coupling_size_MHz": 12.3, "highest_NQR_line_MHz": 3.27}, "Si": {"Vzz_1e21_V_per_m2": 1.11, "asymmetry": 0.63}}}, "structure": {"cell": {"a": 6.454, "b": 3.815, "c": 7.618}, "sites": [["Hf", "4c", 0.0243, 0.25, 0.1767], ["Mn", "4c", 0.1464, 0.25, 0.5607], ["Si", "4c", 0.2705, 0.25, 0.8728]], "relaxed_in": "r²SCAN", "starting_structure": "a calculated one from the Materials Project"}, "ground_state": {"method": "r²SCAN", "program": "dft", "energy_above_hull_meV_per_atom": 0, "magnetic_order": "antiferromagnetic"}, "notes_on_the_results": {"notes": ["By Löwdin's projections, Mn's d orbitals hold 5.71 electrons, and dxy + dx²−y² − (dxz + dyz)/2 − dz² is +0.10, with z along the axis of Vzz. These counts move charge from anions to cations, so they compare only between sites with like neighbours, and to about 0.03 electron. A positive imbalance makes Vzz more positive, but uneven p orbitals, which aren't counted, often outweigh it.", "At Hf and Si, a coarser mesh of k-points may change the gradient by up to a quarter, or by 0.04 × 10²¹ V/m² where it is small.", "Where the asymmetry is near 1, Vzz's sign and axis say little.", "The remaining notes are on the crystal's structure and ground state.", "Against the structure on which the magnetic orders were first compared, the lowest one's relaxation strains the crystal by up to 2.1% and shifts atoms by up to 0.08 Å."]}, "run_times": {"this_property": ["r²SCAN single point with electric field gradients, 2 runs (12 atoms, spin-polarised): 52 s (480 k-points) and 1.9 min (980 k-points) on 16 vCPUs (AMD EPYC).", "r²SCAN single point (12 atoms, 480 k-points, spin-polarised): 57 s on 16 vCPUs (AMD EPYC).", "Together these used 59 vCPU-minutes."]}}